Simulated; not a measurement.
{"formula": "PbSnV2O8", "space_group": "C2/m", "property": "Mössbauer parameters", "of": {"nucleus": "119Sn"}, "method": {"name": "r²SCAN", "program": "dft", "known_error": "In our tests its isomer shifts missed 27 measured ones by 0.12 mm/s on average, and its splittings were typically a quarter off, and too large for tin(II)."}, "notes": ["The parameters are for atoms at rest. Velocities are for the γ ray of 23.87 keV. The splitting has the sign of eQVzz, for the excited level's tabulated quadrupole moment Q of −132 mb (Stone, IAEA, INDC(NDS)-0833, 2021).", "The isomer shift is against CaSnO₃ or SnO₂, from the density at the nucleus by a straight line that is fitted to the measured shifts of 27 sites. How well it ranks similar crystals hasn't been tested.", "Spin–orbit coupling is left out, which can move the gradients at and beside Pb and Sn. In our tests it moved some heavy elements' by next to nothing, and Bi's in Bi₂Se₃ by over half.", "Where the asymmetry is near 1, the signs and Vzz's axis say little.", "The remaining notes are on the crystal's structure and ground state.", "In our tests on thirteen oxides of pentavalent V, the gap in r²SCAN was from 13% narrower than the measured one to 30% wider, and more often wider."], "values": {"sites": {"Sn": {"isomer_shift_mm_per_s": 0.01, "quadrupole_splitting_mm_per_s": -0.19, "Vzz_1e21_V_per_m2": 2.01, "asymmetry": 0.86, "Vzz_axis": "along b"}}}, "structure": {"cell": {"a": 8.655, "b": 5.725, "c": 7.328, "beta": 91.18}, "sites": [["Pb", "2a", 0, 0, 0], ["Sn", "2c", 0, 0, 0.5], ["V", "4i", 0.3656, 0, 0.7208], ["O", "4i", 0.2322, 0, 0.5496], ["O", "4i", 0.2869, 0, 0.923], ["O", "8j", 0.0225, 0.2438, 0.2957]], "relaxed_in": "r²SCAN", "starting_structure": "a calculated one from the Open Quantum Materials Database"}, "ground_state": {"method": "r²SCAN", "program": "dft", "energy_above_hull_meV_per_atom": 0, "magnetic_order": "none"}, "notes_on_the_results": {"notes": ["By Löwdin's projections, Sn's valence shell holds 0.80 s and 1.43 p electrons, of which the p orbital along the axis of Vzz holds 0.47 electrons, and the two across it 0.48 each on average. These counts move charge from anions to cations, so they compare only between sites with like neighbours, and to about 0.03 electron. In our tests an imbalance of under 0.2 electron followed the gradient poorly. In a few test crystals an s electron was worth about +3.6 mm/s of shift, and a p electron −0.4."]}, "run_times": {"this_property": ["r²SCAN single point with electric field gradients (12 atoms, 245 k-points): 11 s on 4 vCPUs (AMD EPYC).", "r²SCAN single point (12 atoms, 245 k-points): 19 s on 4 vCPUs (AMD EPYC).", "Together these used 2.0 vCPU-minutes."]}}